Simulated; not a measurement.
{"formula": "C32H16I2N8Sn", "space_group": "P-1", "property": "relaxed structure and formation energy", "method": {"name": "r²SCAN+rVV10", "program": "dft", "known_error": "On molecular and organic crystals with hydrogen in our tests, none with a Hubbard U, it put 14 formation energies 0.1 eV per atom below their measured enthalpies, and made volumes 5% too small, on average. Its competing phases and elements may have used any of our builds. Put on one zero, their energies agreed within 0.13 meV per atom in nine of ten, but about one magnetic run in fifty ended in another state."}, "notes": ["The values with spin–orbit coupling rest on a further run, with no atom moved. All the others leave it out.", "The hull is built from a list of measured and predicted phases of these elements, in the same method. Most of those were relaxed by a learned potential and then loosely by DFT, which in a few left the potential's cell as it was.", "The formation energy leaves out zero-point energy, which matters with so much hydrogen.", "The cohesive energy is relative to free atoms, and not to free molecules.", "An organic compound can lie far above the hull and still keep, since its bonds change only over high barriers.", "The groups are judged by their atoms' distances, and leave out bonds to metals.", "A label such as C1 counts that element's sites, in the structure's order.", "Our list of phases has no other structure of this formula, so none was compared."], "caution": "Some of these results are doubtful; see the notes after them.", "structure": {"cell": {"a": 7.532, "b": 8.403, "c": 11.694, "alpha": 73.26, "beta": 75.07, "gamma": 85.9}, "sites": [["Sn", "1a", 0, 0, 0], ["C", "2i", -0.003, 0.2291, 0.16], ["C", "2i", 0.0253, 0.6645, 0.6494], ["C", "2i", 0.0645, 0.7703, 0.7118], ["C", "2i", 0.1011, 0.7036, 0.5229], ["C", "2i", 0.18, 0.9102, 0.649], ["C", "2i", 0.1902, 0.9951, 0.7389], ["C", "2i", 0.1941, 0.325, 0.9597], ["C", "2i", 0.2153, 0.8426, 0.4605], ["C", "2i", 0.257, 0.9469, 0.5229], ["C", "2i", 0.2718, 0.2294, 0.7898], ["C", "2i", 0.3239, 0.4427, 0.8651], ["C", "2i", 0.3705, 0.3837, 0.7597], ["C", "2i", 0.4047, 0.5859, 0.8656], ["C", "2i", 0.4246, 0.3888, 0.3461], ["C", "2i", 0.4973, 0.4664, 0.6539], ["C", "2i", 0.4697, 0.3303, 0.2414], ["N", "2i", 0.0874, 0.9039, 0.8507], ["N", "2i", 0.1175, 0.3344, 0.0731], ["N", "2i", 0.1708, 0.2016, 0.9092], ["N", "2i", 0.2777, 0.1376, 0.7135], ["H", "2i", 0.0621, 0.4436, 0.3014], ["H", "2i", 0.0726, 0.626, 0.4698], ["H", "2i", 0.2717, 0.8679, 0.3619], ["H", "2i", 0.3471, 0.053, 0.4754], ["H", "2i", 0.325, 0.322, 0.4281], ["H", "2i", 0.3715, 0.6301, 0.9471], ["H", "2i", 0.4036, 0.2188, 0.2428], ["H", "2i", 0.4638, 0.5837, 0.4245], ["I", "2i", 0.275, 0.8301, 0.1163]], "relaxed_in": "r²SCAN+rVV10", "before_relaxation": {"source": "a measured one from the Crystallography Open Database", "space_group": "P-1", "cell": {"a": 7.618, "b": 8.551, "c": 11.602, "alpha": 73.34, "beta": 77.2, "gamma": 87.05}, "sites": [["Sn", "1a", 0, 0, 0], ["C", "2i", 0.0003, 0.2228, 0.1615], ["C", "2i", 0.0275, 0.6672, 0.6488], ["C", "2i", 0.0624, 0.7743, 0.7115], ["C", "2i", 0.1036, 0.7048, 0.5241], ["C", "2i", 0.1732, 0.9118, 0.6505], ["C", "2i", 0.182, 0.998, 0.7405], ["C", "2i", 0.1903, 0.3195, 0.9636], ["C", "2i", 0.2135, 0.8402, 0.4637], ["C", "2i", 0.252, 0.9469, 0.5259], ["C", "2i", 0.2634, 0.2276, 0.7943], ["C", "2i", 0.3165, 0.4363, 0.8703], ["C", "2i", 0.3624, 0.3799, 0.7656], ["C", "2i", 0.3942, 0.5789, 0.8724], ["C", "2i", 0.4413, 0.3937, 0.3359], ["C", "2i", 0.4826, 0.4631, 0.6615], ["C", "2i", 0.4848, 0.3379, 0.233], ["N", "2i", 0.0789, 0.9103, 0.8501], ["N", "2i", 0.117, 0.3291, 0.0763], ["N", "2i", 0.1663, 0.1983, 0.9119], ["N", "2i", 0.2689, 0.1386, 0.716], ["H", "2i", 0.041, 0.431, 0.307], ["H", "2i", 0.074, 0.641, 0.479], ["H", "2i", 0.25, 0.865, 0.381], ["H", "2i", 0.317, 0.051, 0.483], ["H", "2i", 0.353, 0.332, 0.416], ["H", "2i", 0.371, 0.613, 0.937], ["H", "2i", 0.429, 0.227, 0.242], ["H", "2i", 0.488, 0.577, 0.4], ["I", "2i", 0.2735, 0.8336, 0.1144]]}}, "values": {"formation_energy_eV_per_atom": 0.041, "energy_above_hull_meV_per_atom": 216, "cohesive_energy_eV_per_atom": 5.53, "band_gap_eV": 1.17, "gap_is_direct": true, "least_direct_gap_eV": 1.17, "density_g_per_cm3": 2.15, "volume_Å3_per_atom": 11.61, "magnetic_order": "none", "formation_energy_with_spin_orbit_eV_per_atom": 0.042, "band_gap_with_spin_orbit_eV": 1.17, "least_direct_gap_with_spin_orbit_eV": 1.17, "covalent_groups_of_non_metals_per_formula_unit": {"C32H16N8": 1}, "dimensions_of_bonding": 0, "is_polar": false, "nearest_neighbours_Å": {"C–H": 1.08, "C–N": 1.33, "C–C": 1.38, "Sn–N": 2.05, "Sn–I": 2.84}, "neighbours": {"Sn": "4 N (2 at 2.05 and 2 at 2.07 Å) and 2 I at 2.84 Å [SnN₄I₂ octahedron, angles 87 to 93°]", "C1, C6, C7 and C10": "2 N at 1.33 to 1.38 Å and 1 C at 1.45 Å", "C2, C4, C8, C9, C13, C14, C15 and C16": "1 H at 1.08 to 1.09 Å and 2 C at 1.38 to 1.40 Å (C–C–C 117 to 122°)", "C3, C5, C11 and C12": "3 C at 1.38 to 1.45 Å", "N1 and N3": "2 C at 1.37 to 1.38 Å (112° apart) and 1 Sn at 2.05 to 2.07 Å", "N2 and N4": "2 C at 1.33 Å (127° apart)", "H1, H2, H3, H4, H5, H6, H7 and H8": "1 C at 1.08 to 1.09 Å", "I": "1 Sn at 2.84 Å"}, "shortest_distances_of_other_pairs_Å": {"Sn–C": 3.03}, "lowest_mixture_of_other_formulas": [{"formula": "C", "share_of_atoms": 0.5}, {"formula": "C3H6N6", "space_group": "P2_1/c", "share_of_atoms": 0.212, "formation_energy_eV_per_atom": -0.23}, {"formula": "NH4I", "space_group": "P4/nmm", "share_of_atoms": 0.203, "formation_energy_eV_per_atom": -0.499, "structure_is_from": "the Materials Project"}, {"formula": "NH3", "space_group": "P2_13", "share_of_atoms": 0.068, "formation_energy_eV_per_atom": -0.365, "structure_is_from": "the Materials Project"}, {"formula": "Sn", "share_of_atoms": 0.017}], "energy_above_that_mixture_meV_per_atom": 216}, "measured": ["Measured at an unlisted temperature: a = 7.618 Å, b = 8.551 Å, c = 11.602 Å, α = 73.34°, β = 77.20° and γ = 87.05° (Ejsmont and Kubiak, Acta Crystallographica C, 1997; COD 2006416). The relaxed volume is 3.0% smaller. In the measured cell, the relaxed fractional coordinates put every atom but H within 0.16 Å of its measured place, and every H within 0.33 Å. A measured place of H is often rough, above all where it was found with X-rays, which hardly see H and put it too near the atom that it is bonded to."], "notes_on_the_results": {"notes": ["DFT reaches this structure both by itself and after a learned potential has taken the relaxation's first steps. No distortion of lower symmetry was looked for, except any that an order of spins or orbitals brings, so the crystal may be unstable against one.", "The strongest bonds, judged by their lengths, form separate SnC₃₂N₈H₁₆I₂ groups, and the shortest contact between those is H–H at 2.09 Å. Between atoms other than H it is C–C at 3.34 Å.", "The formation energy is relative to grey Sn, graphite, N₂ molecules, H₂ molecules and solid I₂.", "No moments survive from a start with parallel spins.", "The band gap is direct, at Γ. The valence bands are as high at the zone-boundary point k = (0.5, 0.5, 0.5), to within 0.01 eV. Here k is in the reciprocal axes of the conventional cell.", "In our tests on crystals of molecules, so narrow a gap in r²SCAN+rVV10 was typically 25 to 40% narrower than HSE06's, which may itself be too narrow."]}, "run_times": {"relaxation_and_ground_state": ["The learned potential PET-MAD, first guess at the structure, which DFT may not use (59 atoms): 29 s on 4 vCPUs (Intel Xeon).", "r²SCAN+rVV10 single point, 3 runs (59 atoms): from 11 s (12 k-points) to 15 s (18 k-points, spin-polarised) on 16 vCPUs (AMD EPYC), summing to 41 s.", "r²SCAN+rVV10 relaxation, 4 runs (59 atoms): from 14 s (18 k-points, 2 steps) to 37 s (18 k-points, 10 steps) on 16 vCPUs, summing to 1.8 min.", "r²SCAN+rVV10 single point with band energies, 2 runs (59 atoms, 18 k-points): 21 s (bands at 91 k-points) and 21 s (bands at 45 k-points) on 16 vCPUs (AMD EPYC).", "r²SCAN+rVV10+SOC single point with band energies (59 atoms, 12 k-points, bands at 11 k-points): 30 s on 16 vCPUs (AMD EPYC).", "Together these used 61 vCPU-minutes."]}}